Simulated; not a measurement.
{"property": "XPS core-level shifts at a defect", "host": "monoclinic HfO₂", "formula": "HfO2", "space_group": "P2_1/c", "defect": "a vacancy of O next to a vacancy of O", "symbol": "v_O–v_O(0)", "charge": 0, "series": ["Core-level shifts of the host's atoms around native defects in monoclinic HfO₂"], "method": "Every value is calculated by DFT, and not measured, in the plane-wave PAW program VASP 6.6.1. The cell has 144 sites, on a lattice from r²SCAN in our DFT code, with one mean-value k-point, a cutoff of 410 eV and the PAW files Hf_sv_GW and O. The start is the lowest state of this charge in an earlier search of many sites, shapes and spins, in r²SCAN and HSE06. Its relaxation is in the meta-GGA r²SCAN, as a closed shell. That state's bonds, charges and core levels are used to choose at most three atoms, within 5.5 Å of the defect. On that structure, r²SCAN, the screened hybrid HSE06 and the GGA PBEsol give each one's binding energy as the difference of two total energies (ΔSCF), without and with a whole core hole. Its electron leaves the cell, the valence electrons relax, and the atoms and the other core electrons are held. The hole has no spin, and there is no spin–orbit coupling. Such an energy holds a constant of the PAW file, so only its shift is given, from a reference in the same supercell. Our own code aligns each cell with the perfect one by its far atoms' core levels, and takes out the potential of a charged defect's images, as Kumagai and Oba's point charges (Phys. Rev. B 89, 195205) in the crystal's calculated static permittivity. Bader charges are from critic2, with the smooth valence density summed in the whole density's basins, so they can differ from all-electron ones. The warm-ups start from neutral atoms' density, which in a charged cell draws a harmless warning from VASP's mixer (BRMIX).", "definitions": "A positive shift is to a higher binding energy. It's that between two peaks of one sample, with one Fermi level, in the limit of few defects. A defect that moves the Fermi level also moves all the peaks together, which isn't counted. A charged defect's own potential is counted, with no screening by free carriers or by a nearby defect of the other sign. The initial-state part is from the Kohn–Sham core level in the ground state, and the screening part is the rest, which is negative where the electrons screen the hole better than at the reference. The final state is the one that an SCF with a closed shell reached, and there are no satellites, widths or intensities. Few atoms lie beside a dilute defect, so a shift doesn't show that its peak could be seen. A small v is a vacancy.", "lab_check": "This method missed its lab check, whose mark was a mean miss of 25%. On 36 shifts of a host's atom with one or two known bonds changed, r²SCAN's mean miss was 0.63 eV, or 56% of the measured shifts' mean size (59% in HSE06 and 52% in PBEsol). Of the 34 that were measured at 0.3 eV or more, it gave 33 the right sign and 1 almost no shift, but it gave the smaller shift of Si–H in silicon the wrong sign. All are lines of O, C, Si, Ge or As, so no metal's line was checked, and none was measured at a lone defect in a bulk crystal. They are of the same bond at a surface, at an interface or in a film, where its strain, screening and charge differ. Our shift was too large in 13 of the 14 where our defect was charged (mostly O–H), and too small in 15 of the 22 where it was neutral. On 6 shifts between two forms of a guest, mostly in heavily doped or implanted samples, r²SCAN's mean miss was 2.55 eV (89%), with every sign right. Most of that miss is from two shifts in SiO₂ between forms of opposite charge, which it made about 2.5 times too large.", "known_error": "In our tests in r²SCAN, a cell about twice as large moved 35 shifts at 16 charged defects by a mean 0.02 eV (1.5% of their mean size) and at most 0.08, and 12 shifts at 6 neutral ones by a mean 0.04 eV (6%) and at most 0.15, at a deep defect in silicon. A cutoff of 600 eV with harder PAW files for the light elements moved 20 shifts by a mean 0.01 eV (0.7%). Like atoms' core levels in the perfect cells differ by up to 0.04 eV, and mostly by under 0.01, so a shift of under 0.1 eV means little. Searching 61 defects again, with three times the random moves, found a lower state at 7 of their 183 stable charges (4%).", "notes": ["Any electrons in the empty site are counted in its neighbours' Bader charges, and can be shared out unevenly among like atoms, so only their sum is reliable.", "In our tests on a few gas molecules, this PAW file for Hf, with its frozen core, made Hf 4f shifts from the HfO₂ molecule's line about 0.3 eV (19%) larger than all-electron ΔSCF's in PySCF."], "lines": [{"line": "Hf 4f", "atom": "Hf4", "which": "the Hf whose bonds the defect changes most, or one of several such, which is on or near a site of its own, 2.2 Å from the nearest part of the defect", "neighbours_in_r²SCAN": "5 O at 2.04 to 2.21 Å", "Bader_charge_in_r²SCAN_e": 1.85, "against": "the line of Hf in the perfect crystal", "shift_eV": {"r²SCAN": -1.01, "HSE06": -1.03, "PBEsol": -0.87}, "agreement_between_methods": "The three methods agree on the sign. They span 0.16 eV, or 16% of their mean size.", "parts_in_r²SCAN_eV": {"initial_state": -0.41, "screening": -0.6}, "alignment_and_images_included_in_r²SCAN_eV": -0.08, "reference_sites_in_r²SCAN": [{"neighbours": "7 O at 2.04 to 2.25 Å", "Bader_charge_e": 2.65}]}, {"line": "O 1s", "atom": "O8", "which": "of the O at and around the defect, the one with the largest initial-state shift, which is on or near a site of its own, 2.5 Å from the nearest part of the defect", "neighbours_in_r²SCAN": "4 Hf at 2.11 to 2.29 Å", "Bader_charge_in_r²SCAN_e": -1.37, "against": "the line of O on the same kind of site in the perfect crystal", "shift_eV": {"r²SCAN": 0.06, "HSE06": 0.04, "PBEsol": 0.06}, "shift_from_the_mean_line_of_all_its_sites_eV": {"r²SCAN": 0.3, "HSE06": 0.3, "PBEsol": 0.3}, "agreement_between_methods": "The three methods agree that it's within 0.1 eV of zero. They span 0.02 eV.", "parts_in_r²SCAN_eV": {"initial_state": 0.19, "screening": -0.13}, "alignment_and_images_included_in_r²SCAN_eV": -0.08, "reference_sites_in_r²SCAN": [{"is_this_atom's": true, "share": 0.5, "neighbours": "4 Hf at 2.14 to 2.25 Å", "Bader_charge_e": -1.35, "shift_from_the_mean_eV": 0.24}, {"share": 0.5, "neighbours": "3 Hf at 2.04 to 2.14 Å", "Bader_charge_e": -1.29, "shift_from_the_mean_eV": -0.24}]}], "structure_in_r²SCAN": {"shape": "A 4-fold site of O is empty. A 4-fold site of O is empty. The two empty sites are 2.73 Å apart. The empty site of O is of kind 1 of 2, which has 4 Hf at 2.14 to 2.25 Å in the perfect crystal. The empty site of O is of kind 1 of 2, which has 4 Hf at 2.14 to 2.25 Å in the perfect crystal.", "largest_force_eV_per_Å": 0.03, "triplet_above_the_closed_shell_at_this_structure_and_k_point_eV": 1.3, "nearest_and_most_shifted_atoms": {"columns": "atom, x, y and z (Å from the defect's middle), Bader charge (e), and initial-state shift (eV; Hf 4f and O 1s) from its own site in the perfect crystal, or for one of the defect's own atoms from its reference", "rows": ["Hf1 0.878 2.808 1.523 +2.39 -0.10", "Hf2 -0.878 -2.808 -1.523 +2.39 -0.10", "Hf3 -1.321 0.239 1.094 +1.85 -0.41", "Hf4 1.322 -0.239 -1.094 +1.85 -0.41", "Hf5 0.901 -2.368 1.505 +2.44 -0.31", "Hf6 -0.901 2.368 -1.505 +2.44 -0.31", "O7 -0.217 3.791 -0.101 -1.37 +0.19", "O8 0.217 -3.792 0.101 -1.37 +0.19", "O9 2.068 -0.881 0.789 -1.32 +0.08", "O10 -2.069 0.881 -0.790 -1.32 +0.08", "O11 -0.665 -1.269 2.441 -1.37 +0.05", "O12 0.666 1.268 -2.442 -1.37 +0.05", "O13 -0.183 1.255 2.692 -1.37 +0.12", "O14 0.183 -1.255 -2.692 -1.37 +0.12", "O15 2.591 1.710 1.808 -1.30 +0.00", "O16 -2.590 -1.710 -1.809 -1.30 +0.00"]}, "primitive_cell_Å": ["5.1136 0.0000 -0.0068", "0.0000 5.1816 0.0000", "-0.8647 0.0000 5.2237"], "supercell_matrix": [[-1, 2, -1], [1, 2, 1], [2, -1, -1]], "nearest_image_Å": 12.4}, "run_times": ["r²SCAN relaxation in VASP, with core levels and a triplet's single point (142 atoms): 559 s on 16 vCPUs (AMD EPYC).", "r²SCAN relaxation of the perfect cell in VASP, with core levels and Bader charges (144 atoms): 341 s on 16 vCPUs (AMD EPYC).", "r²SCAN single point in VASP, and its Bader charges in critic2, 2 runs (142 to 144 atoms): 265 to 274 s each on 16 vCPUs (AMD EPYC, Intel Xeon).", "r²SCAN single points without a core hole and with each, in VASP, from a semilocal warm-up, 3 runs (142 to 144 atoms): 580 to 929 s each on 16 vCPUs (AMD EPYC, Intel Xeon).", "HSE06 single point without a core hole, in VASP, from a semilocal warm-up, 2 runs (142 to 144 atoms): 1,096 to 2,096 s each on 16 vCPUs (AMD EPYC, Intel Xeon).", "HSE06 single point with a core hole, in VASP, from a semilocal warm-up, 5 runs (142 to 144 atoms): 1,254 to 1,969 s each on 16 vCPUs (AMD EPYC, Intel Xeon).", "PBEsol single points without a core hole and with each, in VASP, from a semilocal warm-up, 3 runs (142 to 144 atoms): 262 to 549 s each on 16 vCPUs (AMD EPYC, Intel Xeon).", "PBEsol single point without a core hole, in VASP, from a semilocal warm-up (144 atoms): 222 s on 16 vCPUs (AMD EPYC)."]}